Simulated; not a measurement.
{"formula": "CaPdAl", "space_group": "Imma", "property": "relaxed structure and formation energy", "method": {"name": "r²SCAN", "program": "dft", "known_error": "On alloys and other crystals with few anions or none in our tests, it missed measured formation enthalpies by 0.05 eV per atom and volumes by 1.5% on average. Its competing phases and elements may have used any of our builds. Put on one zero, their energies agreed within 0.13 meV per atom in nine of ten, but about one magnetic run in fifty ended in another state."}, "notes": ["A learned potential took the relaxation's first steps, and DFT finished it. No distortion of lower symmetry was looked for, except any that an order of spins or orbitals brings, so the crystal may be unstable against one.", "The hull is built from a list of measured and predicted phases of these elements, in the same method. Most of those were relaxed by a learned potential and then loosely by DFT, which in a few left the potential's cell as it was.", "In our tests the cohesive energies of 22 transition metals missed by 0.4 eV per atom on average, and a compound carries its elements' errors in proportion.", "The states at the Fermi level are averaged over about 0.1 eV.", "The formation energy is relative to fcc Ca, fcc Pd (ferromagnetic in r²SCAN, unlike the real metal; the moments lower that metal by about 10 meV per Pd atom) and fcc Al."], "values": {"formation_energy_eV_per_atom": -0.72, "energy_above_hull_meV_per_atom": 36, "cohesive_energy_eV_per_atom": 3.98, "band_gap_eV": 0.0, "states_at_fermi_level_per_eV_per_atom": 0.4, "unenhanced_sommerfeld_coefficient_mJ_per_K2_per_mol_of_atoms": 0.94, "density_g_per_cm3": 4.97, "volume_Å3_per_atom": 19.34, "magnetic_order": "none", "dimensions_of_bonding": 3, "is_polar": false, "nearest_neighbours_Å": {"Pd–Al": 2.71, "Ca–Pd": 3.09}, "neighbours": {"Ca": "6 Pd (2 at 3.09 and 4 at 3.23 Å), 6 Al (2 at 3.16 and 4 at 3.28 Å) and 4 Ca (2 at 3.25 and 2 at 3.47 Å)", "Pd": "4 Al at 2.71 Å, 2 Pd at 2.85 Å and 6 Ca (2 at 3.09 and 4 at 3.23 Å) [icosahedron]", "Al": "4 Pd at 2.71 Å, 2 Al at 2.73 Å and 6 Ca (2 at 3.16 and 4 at 3.28 Å) [icosahedron]"}, "lowest_mixture_of_other_formulas": [{"formula": "Ca2Pd2Al3", "space_group": "C2/m", "share_of_atoms": 0.583, "formation_energy_eV_per_atom": -0.724, "structure_is_from": "Alexandria"}, {"formula": "Ca2Pd2Al", "space_group": "C2/c", "share_of_atoms": 0.417, "formation_energy_eV_per_atom": -0.787, "structure_is_from": "the Materials Project"}], "energy_above_that_mixture_meV_per_atom": 30}, "structure": {"cell": {"a": 5.452, "b": 5.703, "c": 7.462}, "sites": [["Ca", "4e", 0, 0.25, 0.632], ["Pd", "4a", 0, 0, 0], ["Al", "4c", 0.25, 0.25, 0.25]], "relaxed_in": "r²SCAN", "before_relaxation": {"source": "a calculated one from the Alexandria database", "space_group": "Imma", "cell": {"a": 5.488, "b": 5.738, "c": 7.496}, "sites": [["Ca", "4e", 0, 0.25, 0.6314], ["Pd", "4a", 0, 0, 0], ["Al", "4c", 0.25, 0.25, 0.25]]}}, "notes_on_the_results": {"notes": ["The crystal lies 36 meV per atom above another structure of this formula, one from the Materials Project in space group Pbcm. That structure has a formation energy of −0.756 eV per atom and 20.9 Å³ per atom, and is listed with 12 atoms in its primitive cell. On its own mesh of k-points, that structure's gap is zero in r²SCAN. The Materials Project or the COD lists a sample in that space group.", "No lower state came from starting with parallel or opposed spins."]}, "run_times": {"relaxation_and_ground_state": ["The learned potential PET-MAD, first guess at the structure, which DFT may not use (6 atoms): 14 s on 4 vCPUs (AMD EPYC).", "r²SCAN single point, 10 runs: from 8 s (6 atoms, 288 k-points, light settings) to 28 s (12 atoms, 144 k-points, spin-polarised, light settings) on 4 vCPUs (Intel Xeon), summing to 3.1 min.", "r²SCAN single point, 2 runs (12 atoms, spin-polarised, light settings): 15 s (144 k-points) and 23 s (180 k-points) on 16 vCPUs (Intel Xeon).", "r²SCAN relaxation (6 atoms, 7×7×7 k-mesh, 5 steps): 22 s on 4 vCPUs (Intel Xeon).", "r²SCAN relaxation (6 atoms, 9×9×9 k-mesh, 5 steps): 12 s on 16 vCPUs (Intel Xeon).", "r²SCAN single point with band energies (6 atoms, 7×7×7 k-mesh, bands at 280 k-points): 16 s on 16 vCPUs (Intel Xeon).", "Together these used 33 vCPU-minutes."]}}